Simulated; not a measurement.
{"formula": "MoTe2", "space_group": "P-6m2", "property": "Raman spectrum", "method": {"name": "harmonic modes at Γ, from force constants by displacements in r²SCAN+rVV10, and Born charges and Raman tensors by perturbation theory in r²SCAN, with Placzek's formula for a powder's areas at 532 nm and 300 K, off resonance", "program": "The DFT code, with our own scripts for the modes, their symmetries and their areas", "known_error": "In our tests on 40 insulators, half of 110 measured Raman lines were met within 1.4%, and nine in ten within 7%; the line of largest area was the one that is measured strongest in 8 of 10 crystals (whose spectra we took from memory), and no efficiency was set against a measured one."}, "notes": ["Strongest means of largest area. Widths aren't calculated, and a narrow line may stand taller.", "Only a few kinds of bond are examined in naming a mode's motion, so it may also stretch others.", "Polar modes are given at their transverse frequencies, with only the Raman area that is scattered within about 15 cm⁻¹ of those. Their longitudinal and oblique waves scatter at other frequencies, and are left out of the lines, the total and the shares.", "The values leave out spin–orbit coupling.", "The remaining notes are on the crystal's structure and ground state.", "Without spin–orbit coupling, a narrow gap in r²SCAN+rVV10 of a compound of Sb, Te, Hg or Tl can be too wide as well as too narrow."], "caution": "Some of these results are doubtful; see the notes after them.", "values": {"lines_allowed_by_symmetry": 12, "strongest_line_cm-1": 177, "strongest_line_percent_of_area": 93, "strongest_line_efficiency_1e-9_per_cm_per_sr": 6000, "total_efficiency_1e-9_per_cm_per_sr": 6500, "lines": [{"frequency_cm-1": 7, "symmetry": "E″", "area_percent_of_strongest": null, "kinetic_energy_and_motion": "Te 73%, Mo 27%"}, {"frequency_cm-1": 20, "symmetry": "E′", "area_percent_of_strongest": null, "kinetic_energy_and_motion": "Te 73%, Mo 27%"}, {"frequency_cm-1": 27, "symmetry": "A1′", "area_percent_of_strongest": null, "kinetic_energy_and_motion": "Te 73%, Mo 27%"}, {"frequency_cm-1": 118, "symmetry": "E″", "area_percent_of_strongest": "<1", "kinetic_energy_and_motion": "Te 100%"}, {"frequency_cm-1": 119, "symmetry": "E′", "area_percent_of_strongest": "<1", "kinetic_energy_and_motion": "Te 100%"}, {"frequency_cm-1": 120, "symmetry": "E″", "area_percent_of_strongest": 1, "kinetic_energy_and_motion": "Te 100%"}, {"frequency_cm-1": 175, "symmetry": "A1′", "area_percent_of_strongest": 2, "kinetic_energy_and_motion": "Te 100%"}, {"frequency_cm-1": 177, "symmetry": "A1′", "area_percent_of_strongest": 100, "kinetic_energy_and_motion": "Te 100%"}, {"frequency_cm-1": 238, "symmetry": "E′", "area_percent_of_strongest": 2, "kinetic_energy_and_motion": "Mo 73%, Te 27%; stretches Mo–Te"}, {"frequency_cm-1": 238, "symmetry": "E″", "area_percent_of_strongest": "<1", "kinetic_energy_and_motion": "Mo 73%, Te 27%; stretches Mo–Te"}, {"frequency_cm-1": 238, "symmetry": "E′", "area_percent_of_strongest": 2, "kinetic_energy_and_motion": "Mo 73%, Te 27%; stretches Mo–Te"}, {"frequency_cm-1": 293, "symmetry": "A1′", "area_percent_of_strongest": "<1", "kinetic_energy_and_motion": "Mo 73%, Te 27%; stretches Mo–Te"}], "optical_modes_by_where_symmetry_allows_them": {"Raman": "4A1′ + 4E″", "infrared": "4A2″", "Raman and infrared": "4E′"}, "mean_electronic_permittivity": 14.43}, "measured": ["Measured on MoTe2 (2H, P63/mmc): electronic permittivity 8.4 (along c, 77 K, derived from reflectance at 1.6 um, liquid-nitrogen temperature).", "Measured on MoTe2 (2H, P63/mmc): electronic permittivity 20.3 (in the basal plane, infrared reflectivity)."], "structure": {"cell": {"a": 3.54, "c": 22.015}, "sites": [["Mo", "1a", 0, 0, 0], ["Mo", "2h", "1/3", "2/3", 0.3222], ["Te", "2g", 0, 0, 0.2406], ["Te", "2g", 0, 0, 0.4037], ["Te", "2h", "1/3", "2/3", 0.0815]], "relaxed_in": "r²SCAN+rVV10", "starting_structure": "a calculated one from the Alexandria database"}, "ground_state": {"method": "r²SCAN+rVV10", "program": "dft", "energy_above_hull_meV_per_atom": 11, "magnetic_order": "none"}, "notes_on_the_results": {"notes": ["Its lines under 50 cm⁻¹ aren't counted among the strongest, in the shares or in the efficiencies. They lie close to the laser's own line, and their areas go nearly as the inverse square of an unsure frequency. As calculated, and in percent of the strongest line above 50 cm⁻¹, those areas are 18 at 7, 11 at 20 and 13 at 27 cm⁻¹.", "In the vibration at 177 cm⁻¹, with the largest move of an atom taken as 0.1 Å, the first-order changes of length include +0.05 to +0.07 Å for Mo–Te (2.72 Å long).", "For the three strongest lines above 50 cm⁻¹, the sites with at least 15% of the kinetic energy are: Te3 (46%), Te1 (27%) and Te2 (26%) in the A1′ line at 177 cm⁻¹; Te3 (54%), Te2 (24%) and Te1 (23%) in the A1′ line at 175 cm⁻¹; Mo1 (73%) and Te3 (27%) in the E′ line at 238 cm⁻¹. An element's sites are numbered in the structure's order.", "With a least direct gap of only 1.10 eV in r²SCAN+rVV10, the Raman strengths are rough, and in our test a gap of 1.2 eV gave ZnO the wrong strongest line. They grow fast as a gap narrows, so any error in the gap shows in them, and a laser of 2.33 eV that is near the real gap, or above it, gives other strengths, by resonance.", "The lowest frequency is too near zero to tell whether the crystal would distort, since for such a vibration a real one under 20 cm⁻¹ can't be told from an imaginary one.", "Its harmonic spectrum, by frozen waves, has a mode of 8i cm⁻¹ at A, so the crystal may distort at 0 K, and all of this is for the undistorted structure.", "The remaining notes are on the crystal's structure and ground state.", "The crystal lies 11 meV per atom above another structure of this formula, a measured one (COD 9009147) in space group P6_3/mmc."]}, "run_times": {"this_property": ["r²SCAN+rVV10 finite-difference Γ-point phonons with their ground state (9 atoms, 162 k-points): 72 s on 16 vCPUs (AMD EPYC).", "r²SCAN DFPT permittivity and Born charges with their ground state (9 atoms, 162 k-points, further k-points of its own for the field's response): 23 s on 16 vCPUs (AMD EPYC).", "r²SCAN DFPT Raman tensors and χ⁽²⁾ with their ground state (9 atoms, 49 k-points, 338-point k-mesh for the density and further k-points of its own for the field's response): 3.5 min on 16 vCPUs (AMD EPYC).", "Together these used 82 vCPU-minutes."]}}